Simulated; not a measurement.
{"formula": "Hf2NiB2", "space_group": "Cmmm", "property": "magnetic ground state among collinear orders", "method": {"name": "r²SCAN", "program": "dft", "known_error": "On metals of V to Ni other than oxides and halides in our tests, it told rightly whether a magnet has a net moment or is an antiferromagnet in 82 of 96, made strong magnets' net moments 14% too large on average, and gave moments to 13 of 22 that have no magnetic order. Its competing phases and elements may have used any of our builds. Put on one zero, their energies agreed within 0.13 meV per atom in nine of ten, but about one magnetic run in fifty ended in another state."}, "notes": ["The moments are spins alone, and a site's is that within a sphere whose radius is about 0.4 of its atom's shortest bond.", "The values with spin–orbit coupling rest on a further run, with no atom moved and the spins started along c. All the others leave it out.", "Plain r²SCAN's moments in the antiferromagnetic metals that we tested were about right where the measured ones are large, but 1 to 2 μB too high where those are about 2 μB or less. Plain r²SCAN also gives moments, small or large, to many metals that have no magnetic order."], "caution": "Some of these results are doubtful; see the notes after them.", "values": {"magnetic_order": "antiferromagnetic", "kind_of_order_is_decided_in_this_method": true, "net_moment_μB_per_formula_unit": 0.0, "site_moments_μB": {"Ni": [0.42, -0.42]}, "with_spin_orbit": {"sizes_of_spin_moments_μB": {"Ni": 0.37}}, "without_it_on_the_same_k_points": {"sizes_of_spin_moments_μB": {"Ni": 0.38}}, "list_of_orders": [{"order": "the ground state's order (spins opposed in all of the Ni–Ni pairs at 3.14 Å, all at 3.47 Å and half at 5.87 Å)", "energy_meV_per_magnetic_atom": -7.5}, {"order": "spins opposed in none of the Ni–Ni pairs at 3.14 Å, all at 3.47 Å and none at 5.87 Å (0.3 μB on Ni)", "energy_meV_per_magnetic_atom": -2.1}, {"order": "no moments", "energy_meV_per_magnetic_atom": 0}]}, "structure": {"cell": {"a": 3.139, "b": 11.361, "c": 3.458}, "sites": [["Hf", "4i", 0, 0.1344, 0], ["Ni", "2c", 0.5, 0, 0.5], ["B", "4j", 0, 0.2911, 0.5]], "relaxed_in": "r²SCAN", "starting_structure": "a calculated one from the Open Quantum Materials Database"}, "ground_state": {"method": "r²SCAN", "program": "dft", "energy_above_hull_meV_per_atom": 90}, "notes_on_the_results": {"notes": ["By their coarse meshes of k-points, the list's energies can be several meV off.", "Spins are opposed in all of the Ni–Ni pairs at 3.14 Å and in all at 3.46 Å. The spins form alternating (111) layers, 2.3 Å apart. Only some starts reach its moments, and DFT often gives such a metal moments that the real one lacks, so this one's may not be real.", "This is the lowest state found from nine collinear starts. The list's distances and energies, per Ni, are from rougher runs with fewer k-points, on the structure relaxed from parallel spins. With the two compared states relaxed and with the full k-points, this state lies 10.0 meV per Ni below the state without moments."]}}